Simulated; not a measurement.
{"material": "amorphous Ge₂₅Si₂₂Se₅₃", "family": "selector and phase-change alloys", "design": {"base": "Se", "second": "Ge", "second_percent": 25, "third": "Si", "third_percent": 22, "fourth": null, "fourth_percent": 0}, "nominal_atomic_percent": {"Ge": 25.0, "Se": 53.0, "Si": 22.0}, "method": "One cell of this glass, which learned potentials quenched from the melt and DFT then relaxed. One cell's values scatter about the glass's. The melts were cooled under a load, which was chosen to bring six trial glasses near their measured densities. So fast a quench leaves more disorder than a real glass has, and the composition may really crystallise or unmix. VASP then calculated the cells in r²SCAN+rVV10 at one k-point, without spin. A cell counts as relaxed if no force is over 0.15 eV/Å. A learned potential proposes how the ions follow a strain or a field, and directions in which it slides are pinned. That can leave one cell's modulus a fifth too high. The moduli are Voigt's averages, an upper bound. Neighbours are counted within 0.4 Å of the sum of their covalent radii but not across four-membered rings, and their means are over the atoms. The mean bond length averages each kind of bond's median. The formation energy is from the elements' crystals and molecules, whose runs had their own cutoff and k-meshes, with no correction. The electrons' responses are plain r²SCAN's. The spectrum is of independent electrons on a finer mesh, with the empty bands raised by HSE06's shift. Tauc's line is fitted where α is 100,000 to 400,000 per cm. The index is at 1550 nm, from that spectrum alone. The index leaves out the defects' absorption, below the Tauc gap or under 0.25 eV in r²SCAN. A nearly gapless cell's index can be a fifth from the others'.", "check_against_measurements": {"summary": "Against measurements on chalcogenide films and glasses, this method's mean error, and its root-mean-square error in a change, were: density 3% low and 4% (32 cases, and 1 with no value); Young's modulus 14% low and 20% (32 cases); index 7% high and 11% (18 cases); dielectric constant κ 4% high and 24% (8 cases, and 2 with no value); Tauc gap 22% low and 29% (27 cases). Over amorphous materials of all sorts, they were 1% high and 2% for 50 bond lengths, and 1% high and 13% for 53 coordination numbers. Between like materials the Tauc gap did no better than predicting no change. There were too few cases to judge dielectric constant κ. No formation energy or thermal conductivity was compared.", "properties": {"density": {"bar": "met", "least_change_taken_as_resolved": "10%"}, "Young's modulus": {"bar": "missed, with an error in a change of 20%, against a bar of 13% and 44% for predicting no change", "least_change_taken_as_resolved": "22%"}, "refractive index": {"bar": "missed, with an error in a change of 11%, against a bar of 3.5% and 22% for predicting no change", "least_change_taken_as_resolved": "13%"}, "mean bond length": {"bar": "missed, with an error in a change of 2.7% among films, against a bar of 2% and 22% for predicting no change", "least_change_taken_as_resolved": "4%"}, "mean coordination number": {"bar": "missed, with an error in a change of 13% (15% among films), against a bar of 10% and 69% for predicting no change", "least_change_taken_as_resolved": "17%"}}, "failed": {"Tauc gap, between like materials": "an error in a change of 29%, against a bar of 9% and 24% for predicting no change"}}, "atoms_in_the_cell": {"Ge": 25, "Se": 53, "Si": 22}, "density_g_per_cm3": 4.041, "youngs_modulus_gpa": 25.658, "mean_coordination": 2.92, "mean_bond_length_angstrom": 2.423, "formation_energy_ev_per_atom": -0.208, "bulk_modulus_gpa": 18.479, "shear_modulus_gpa": 10.113, "failures": [], "structure_from_the_learned_potential": {"cubic_cell_side_angstrom": 13.923, "positions_angstrom": {"Ge": [[13.709, 13.822, 9.404], [9.631, 0.205, 8.631], [11.315, 1.356, 2.499], [1.658, 4.406, 9.923], [0.943, 4.374, 5.245], [1.922, 12.995, 3.867], [8.687, 13.174, 4.495], [5.794, 8.895, 1.509], [2.024, 4.755, 2.973], [9.559, 9.88, 4.292], [11.814, 5.376, 1.448], [3.214, 0.918, 2.855], [1.993, 12.771, 7.722], [8.309, 6.425, 6.891], [8.364, 2.138, 4.992], [5.013, 0.68, 6.526], [2.245, 10.379, 3.896], [2.208, 4.781, 7.345], [6.402, 1.729, 1.868], [3.999, 3.297, 2.136], [5.797, 4.908, 8.283], [0.104, 4.211, 1.476], [7.556, 1.019, 7.161], [13.823, 2.221, 4.579], [13.82, 7.831, 3.003]], "Se": [[3.246, 9.626, 13.518], [5.619, 0.671, 11.826], [3.111, 2.786, 13.77], [2.34, 13.333, 12.326], [12.225, 11.914, 3.651], [0.756, 0.158, 5.681], [12.971, 5.812, 5.553], [4.774, 13.673, 1.28], [3.103, 10.235, 9.079], [5.616, 7.804, 10.78], [4.217, 5.995, 13.667], [0.291, 4.66, 13.023], [6.484, 11.264, 8.997], [10.267, 8.051, 6.056], [11.447, 1.891, 4.812], [5.276, 8.734, 6.335], [6.92, 10.149, 13.536], [10.391, 5.564, 3.355], [5.149, 10.836, 3.017], [4.185, 4.369, 10.36], [11.869, 1.28, 8.062], [7.843, 11.167, 5.81], [9.803, 4.386, 6.815], [2.607, 7.196, 2.697], [8.752, 12.057, 2.288], [4.348, 4.016, 6.573], [9.723, 7.287, 12.606], [11.135, 8.897, 1.929], [11.943, 4.618, 10.036], [1.848, 7.069, 10.804], [11.679, 11.458, 6.96], [13.017, 8.251, 8.522], [7.385, 4.24, 11.946], [8.302, 1.082, 0.347], [6.785, 2.545, 8.992], [7.383, 5.622, 1.125], [1.067, 0.102, 1.638], [4.15, 12.209, 6.109], [0.756, 9.947, 1.699], [7.07, 4.237, 4.352], [12.343, 12.233, 10.632], [7.628, 8.327, 3.49], [13.068, 8.368, 12.667], [2.29, 7.203, 6.951], [9.807, 1.493, 10.953], [9.801, 9.917, 9.464], [8.936, 6.808, 9.298], [6.502, 0.482, 4.137], [13.811, 9.282, 5.034], [11.804, 12.193, 0.158], [3.408, 0.603, 8.864], [13.675, 1.642, 11.22], [10.599, 3.883, 13.762]], "Si": [[13.647, 1.905, 2.181], [10.835, 12.958, 2.126], [10.799, 11.933, 9.03], [8.807, 5.342, 13.323], [11.504, 7.439, 0.146], [4.718, 11.174, 10.471], [6.37, 9.83, 4.633], [4.019, 13.367, 10.765], [9.509, 2.558, 1.525], [2.658, 7.511, 0.36], [12.525, 10.751, 1.742], [3.905, 0.745, 13.333], [4.002, 6.377, 11.433], [8.541, 4.39, 2.675], [5.187, 9.615, 12.207], [8.558, 3.344, 10.199], [4.826, 10.593, 7.586], [11.889, 2.359, 10.121], [9.887, 4.824, 8.997], [11.147, 9.336, 7.708], [0.101, 7.562, 6.572], [0.842, 6.854, 12.922]]}}, "structure_relaxed_by_dft": {"cubic_cell_side_angstrom": 13.959, "positions_angstrom": {"Ge": [[0.083, 13.766, 9.923], [10.026, 0.33, 8.284], [11.201, 1.249, 2.615], [1.763, 4.251, 10.175], [0.92, 4.102, 5.344], [1.982, 13.081, 3.744], [8.554, 13.292, 4.548], [5.805, 9.058, 1.457], [1.968, 5.058, 3.241], [9.59, 9.966, 4.166], [11.873, 5.298, 1.547], [3.043, 1.086, 2.762], [1.868, 12.775, 7.836], [8.472, 6.55, 6.894], [8.077, 2.217, 5.098], [4.673, 1.354, 6.364], [2.905, 10.625, 4.134], [2.109, 4.476, 7.522], [6.222, 1.855, 1.983], [3.766, 3.421, 2.164], [5.884, 4.968, 8.447], [0.146, 4.184, 1.803], [7.077, 1.003, 7.097], [13.65, 2.013, 4.78], [0.447, 7.936, 2.888]], "Se": [[3.114, 9.821, 13.143], [5.644, 0.693, 11.779], [3.165, 2.898, 13.711], [2.372, 13.453, 12.25], [12.164, 11.789, 3.591], [0.638, 13.856, 5.57], [13.043, 5.628, 5.742], [4.661, 13.79, 1.254], [2.972, 10.284, 9.073], [5.549, 7.919, 10.625], [4.337, 6.253, 13.689], [0.365, 4.682, 13.338], [6.367, 11.214, 8.762], [10.416, 8.121, 5.955], [11.278, 1.549, 4.984], [5.03, 8.727, 6.116], [6.873, 10.269, 13.413], [10.428, 5.461, 3.476], [5.289, 11.078, 3.031], [4.295, 4.417, 10.473], [12.504, 1.165, 8.265], [7.869, 11.128, 5.854], [9.781, 4.385, 6.81], [3.037, 7.93, 2.546], [8.643, 12.124, 2.323], [4.399, 3.969, 6.752], [9.861, 7.106, 12.595], [11.103, 8.836, 1.873], [12.023, 4.533, 10.063], [1.797, 6.936, 10.911], [11.926, 11.455, 6.929], [13.095, 8.217, 8.505], [7.501, 4.139, 11.948], [8.15, 1.18, 0.394], [6.791, 2.601, 8.998], [7.451, 5.594, 1.092], [0.887, 0.109, 1.584], [3.889, 12.209, 6.083], [0.715, 10.141, 1.564], [6.952, 4.354, 4.337], [12.526, 12.055, 10.666], [7.584, 8.385, 3.386], [13.098, 8.263, 12.72], [2.307, 6.89, 7.248], [9.888, 1.368, 10.77], [9.908, 10.035, 9.36], [9.102, 6.823, 9.321], [6.314, 0.42, 4.148], [0.31, 9.149, 5.09], [11.658, 12.175, 0.117], [3.331, 0.68, 8.76], [13.594, 1.622, 11.664], [10.659, 3.747, 13.943]], "Si": [[13.544, 1.866, 2.355], [10.778, 12.896, 2.117], [11.004, 12.051, 8.971], [8.908, 5.211, 13.361], [11.56, 7.334, 0.185], [4.685, 11.283, 10.319], [6.404, 9.876, 4.64], [4.028, 13.501, 10.662], [9.418, 2.512, 1.648], [2.779, 7.826, 0.3], [12.504, 10.673, 1.629], [3.93, 0.845, 13.304], [4.03, 6.472, 11.451], [8.535, 4.407, 2.74], [5.154, 9.749, 12.069], [8.648, 3.272, 10.16], [4.617, 10.549, 7.459], [12.032, 2.272, 10.232], [9.974, 4.793, 9.003], [11.289, 9.372, 7.654], [0.185, 7.427, 6.597], [0.908, 6.877, 13.125]]}}, "run_times": ["melt and quench on a learned NEP in LAMMPS, and an anneal on PET-MAD-S 1.6, 6 runs (100 atoms): 1,293 to 1,314 s each on 4 vCPUs (AMD EPYC).", "r²SCAN+rVV10 relaxation in VASP, 6 runs (100 atoms): 373 to 1,032 s each on 16 vCPUs (AMD EPYC, Intel Xeon).", "r²SCAN response to a field in VASP, 4 runs (100 atoms): 1,431 to 2,689 s each on 16 vCPUs (AMD EPYC, Intel Xeon).", "r²SCAN+rVV10 force constants in VASP, 4 runs (100 atoms): 427 to 772 s each on 16 vCPUs (AMD EPYC, Intel Xeon).", "r²SCAN+rVV10 elastic constants in VASP, 6 runs (100 atoms): 618 to 1,807 s each on 16 vCPUs (AMD EPYC, Intel Xeon).", "HSE06 levels in VASP, 4 runs (100 atoms): 122 to 213 s each on 16 vCPUs (AMD EPYC, Intel Xeon).", "r²SCAN optical spectrum in VASP, 4 runs (100 atoms): 385 to 719 s each on 16 vCPUs (AMD EPYC, Intel Xeon)."]}